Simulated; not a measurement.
{"formula": "Rb3NbSe4", "space_group": "I-43m", "property": "relaxed structure and formation energy", "method": {"name": "r²SCAN+rVV10", "program": "dft"}, "notes": ["A learned potential took the relaxation's first steps, and DFT finished it. No distortion of lower symmetry was looked for, except any that an order of spins or orbitals brings, so the crystal may be unstable against one.", "The hull is built from a list of measured and predicted phases of these elements, in the same method. Most of those were relaxed by a learned potential and then loosely by DFT, which in a few left the potential's cell as it was.", "In our tests the cohesive energies of 22 transition metals missed by 0.4 eV per atom on average, and a compound carries its elements' errors in proportion.", "The formation energy is relative to bcc Rb, bcc Nb and trigonal Se.", "The gap in r²SCAN+rVV10 is typically 20 to 30% too narrow, by our tests."], "structure": {"cell": {"a": 8.234}, "sites": [["Rb", "6b", 0, 0.5, 0.5], ["Nb", "2a", 0, 0, 0], ["Se", "8c", 0.1694, 0.1694, 0.1694]], "relaxed_in": "r²SCAN+rVV10", "before_relaxation": {"source": "a calculated one, made by putting other elements into a structure from the Materials Project or the Crystallography Open Database and relaxing it with the learned potential PET-OMat", "space_group": "I-43m", "cell": {"a": 8.461}, "sites": [["Rb", "6b", 0, 0.5, 0.5], ["Nb", "2a", 0, 0, 0], ["Se", "8c", 0.1662, 0.1662, 0.1662]]}}, "values": {"formation_energy_eV_per_atom": -1.29, "energy_above_hull_meV_per_atom": 50, "cohesive_energy_eV_per_atom": 3.8, "band_gap_eV": 2.09, "gap_is_direct": true, "least_direct_gap_eV": 2.09, "density_g_per_cm3": 3.96, "volume_Å3_per_atom": 34.89, "magnetic_order": "none", "dimensions_of_bonding": 3, "is_polar": false, "nearest_neighbours_Å": {"Nb–Se": 2.42, "Rb–Se": 3.36}, "neighbours": {"Rb": "8 Se (4 at 3.36 and 4 at 4.09 Å) [RbSe₈ triangular dodecahedron]", "Nb": "4 Se at 2.42 Å [NbSe₄ tetrahedron]", "Se": "1 Nb at 2.42 Å and 6 Rb (3 at 3.36 and 3 at 4.09 Å)"}, "lowest_mixture_of_other_formulas": [{"formula": "Rb2NbSe3", "space_group": "P-1", "share_of_atoms": 0.75, "formation_energy_eV_per_atom": -1.271, "structure_is_from": "OQMD"}, {"formula": "Rb2Se2", "space_group": "Pbam", "share_of_atoms": 0.25, "formation_energy_eV_per_atom": -1.117, "structure_is_by_analogy": true}], "energy_above_that_mixture_meV_per_atom": -58}, "notes_on_the_results": {"notes": ["The crystal lies 50 meV per atom above another structure of this formula, one built by analogy with a form of Rb₃NbO₄, in space group Pnma. That structure has a formation energy of −1.340 eV per atom and 34.8 Å³ per atom, and is listed with 32 atoms in its primitive cell. On its own mesh of k-points, that structure's gap is 2.3 eV in r²SCAN+rVV10.", "The relaxed crystal is itself among the listed phases, one from Alexandria.", "No moments survive from a start with parallel spins.", "The band gap is direct, at H."], "on_the_method": {"known_error": "On compounds with a large volume per atom in our tests, it missed measured formation enthalpies by 0.06 eV per atom and volumes by 1.7% on average. Its competing phases and elements may have used any of our builds. Put on one zero, their energies agreed within 0.13 meV per atom in nine of ten, but about one magnetic run in fifty ended in another state."}}, "run_times": {"relaxation_and_ground_state": ["The learned potential PET-MAD, first guess at the structure, which DFT may not use (8 atoms): 9 s on 4 vCPUs (AMD EPYC).", "r²SCAN+rVV10 single point, 2 runs (8 atoms): 18 s (32 k-points, spin-polarised) and 18 s (6×6×6 k-mesh) on 4 vCPUs (Intel Xeon).", "r²SCAN+rVV10 relaxation (8 atoms, 32 k-points, 5 steps): 16 s on 4 vCPUs (Intel Xeon).", "r²SCAN+rVV10 single point with band energies, 2 runs (8 atoms, 32 k-points): 10 s (bands at 2 k-points) and 14 s (bands at 19 k-points) on 4 vCPUs (Intel Xeon).", "Together these used 5.7 vCPU-minutes."]}}